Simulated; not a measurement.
{"material": "amorphous Sb₅₅Sn₇Se₃₈", "nominal_atomic_percent": {"Sb": 55.0, "Se": 38.0, "Sn": 7.0}, "how_its_cells_were_made": "A learned potential (a NEP) cooled 6 melts of about 100 atoms (starting temperature 1200 K) at 0.7 to 2.1 K/ps, under 0.3 GPa, and another, PET-MAD, annealed them. VASP, in r²SCAN+rVV10 without spin, then relaxed each glass's atoms and volume at 0 K. The melts were cooled under a load, which was chosen to bring six trial glasses near their measured densities. So fast a quench leaves more disorder than a real glass has, and the composition may really crystallise or unmix.", "cell": "Number 6 of 6. One cell's values scatter about the glass's.", "atoms_in_the_cell": {"Sb": 56, "Se": 39, "Sn": 7}, "structure": {"method": "A learned potential's quench, last relaxed in r²SCAN+rVV10 by our DFT code.", "cubic_cell_side_angstrom": 14.667, "positions_angstrom": {"Sb": [[0.3, 13.99, 10.51], [13.65, 11.56, 11.37], [4.32, 4.17, 1.27], [5.22, 9.45, 4.39], [12.04, 8.18, 2.79], [12.84, 5.93, 10.38], [10.13, 0.81, 12.69], [5.53, 5.95, 10.2], [11.22, 8.98, 13.2], [3.23, 9.51, 12.55], [13.64, 2.89, 12.21], [1.52, 12.27, 1.89], [9.76, 2.45, 5.33], [3.92, 8.55, 6.93], [0.21, 0.38, 5.61], [9.5, 8.45, 0.82], [6.7, 6.48, 14.2], [13.88, 5.55, 1.34], [7.02, 9.34, 13.89], [8.17, 1.89, 8.15], [8.57, 10.16, 6.4], [9.85, 11.29, 1.25], [5.65, 9.92, 11.03], [12.76, 14.59, 8.74], [6.14, 1.57, 0.65], [2.35, 4.86, 13.79], [3.98, 12.7, 0.35], [0.07, 8.09, 4.11], [12.44, 12.91, 1.21], [4.59, 3.34, 4.15], [1.65, 3.07, 4.47], [7.09, 8.19, 7.94], [4.73, 0.68, 3.07], [12.1, 5.43, 5.2], [1.89, 12.12, 8.09], [10.41, 0.23, 2.02], [6.16, 11.85, 5.83], [12.02, 1.09, 4.24], [4.45, 9.82, 0.55], [3.32, 12.43, 4.3], [9.42, 4.06, 0.36], [13.21, 9.64, 0.56], [11.28, 8.13, 9.27], [9.72, 11.51, 13.04], [11.25, 10.65, 4.22], [0.67, 7.76, 14.65], [1.86, 10.36, 5.76], [10.63, 7.7, 6.54], [1.54, 5.05, 7.39], [1.48, 5.69, 3.13], [2.3, 1.84, 1.98], [11.58, 2.09, 0.22], [7.14, 12.24, 1.89], [2.76, 12.34, 12.42], [1.56, 2.63, 10.64], [8.68, 8.96, 10.24]], "Se": [[14.37, 7.48, 11.75], [7.63, 14.05, 0.11], [7.89, 6.47, 11.25], [0.43, 14.64, 1.81], [0.46, 11.55, 13.53], [5.16, 6.62, 1.64], [4.57, 6.37, 12.6], [6.15, 1.2, 6.69], [3.52, 6.01, 5.99], [0.14, 7.16, 7.78], [5.95, 3.4, 9.87], [14.02, 12.88, 6.98], [9.78, 0.29, 6.89], [0.29, 3.48, 0.07], [9.18, 11.38, 8.76], [11.53, 1.85, 10.67], [13.16, 12.25, 3.65], [12.55, 9.73, 6.32], [7.84, 2.93, 2.1], [8.38, 6.04, 7.26], [2.79, 14.34, 6.05], [13.28, 3.16, 3.48], [14.5, 0.49, 12.8], [8.17, 3.16, 12.9], [11.67, 13.24, 12.84], [0.32, 10.31, 9.31], [4.02, 0.13, 9.81], [4.42, 10.8, 8.73], [2.38, 5.08, 9.92], [7.74, 13.24, 4.18], [3.14, 2.61, 12.7], [7.67, 8.53, 4.08], [10.02, 5.22, 3.65], [8.01, 0.36, 10.25], [6.14, 12.34, 11.7], [1.72, 8.89, 2.24], [11.26, 3.8, 7.01], [14.3, 1.84, 7.68], [11.24, 5.49, 12.38]], "Sn": [[4.1, 2.21, 8.06], [11.89, 11.02, 8.68], [1.69, 8.0, 9.91], [5.74, 1.25, 11.67], [9.49, 4.22, 10.72], [6.16, 13.23, 9.05], [7.51, 5.82, 4.62]]}}, "density": {"method": "The volume that VASP's r²SCAN+rVV10 gave after the learned potential's quench.", "known_error": "It was about 4% under the measured density in 32 chalcogenide glasses and films.", "g_per_cm3": 5.65}, "thermal_conductivity": {"method": "Calculated by the harmonic theory of Allen and Feldman, in r²SCAN+rVV10 without spin, by our plane-wave PAW DFT code. That relaxed the cell's atoms again at its volume, to 0.003 eV/Å, and found its force constants by perturbation theory, at 300 eV and Γ. They were interpolated to 4×4×4 wavevectors. The long-ranged forces of the Born charges are left out in this cell, where the filled and empty levels at that k-point, which may be a defect's, lie within 0.5 eV, and the levels there are smeared by 0.05 eV. A mode's diffusivity sums its couplings to the others by the heat flux, and we gave that sum's delta function a Gaussian's standard deviation of 0.31 meV, which is four spacings of the lower half of the modes. The modes have Bose–Einstein statistics, and the structure is frozen at every temperature. Anharmonicity, the long free paths of sound waves, any electrons' heat and a film's interfaces are left out.", "known_error": "It usually reads low, and it failed its check on changes. For about 35 chalcogenide glasses and films at room temperature, it gave a median of about 0.75 of the measured value, and 0.6 to 1.15 for eight in ten. Most bulk selenides read about 0.7, as did Ge₂Sb₂Te₅, the best-measured film, while one laboratory's films and two Te-rich glasses mostly read high. It followed the changes among bulk Ge–Ga–Se glasses, but among like tellurides it did worse than assuming none. Other temperatures are unchecked, and many such glasses soften or crystallise below 600 K.", "at_300_k_w_per_m_k": 0.162, "along_x_y_and_z_at_300_k_w_per_m_k": [0.17, 0.163, 0.153], "by_temperature_w_per_m_k": {"100 K": 0.15, "150 K": 0.157, "200 K": 0.16, "250 K": 0.161, "300 K": 0.162, "400 K": 0.163, "500 K": 0.163, "600 K": 0.163}}, "notes_on_the_results": {"remarks": ["3 of the 6 melts showed Bragg peaks at first, and ended amorphous only when cooled again, faster."]}, "run_times": ["r²SCAN+rVV10 relaxation, perturbation theory and Allen–Feldman sums in our DFT code (102 atoms): 970 s on 16 vCPUs (AMD EPYC)."]}